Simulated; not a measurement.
{"formula": "BaMgIrSi", "space_group": "P4/nmm", "property": "electric field gradients and quadrupole couplings", "method": {"name": "r²SCAN", "program": "dft", "known_error": "These runs use's own PAW data, which differ from the ground state's."}, "notes": ["The gradients are for atoms at rest. Vzz is the tensor's principal value of largest size. A coupling is the size of eQVzz/h, for the isotope's tabulated quadrupole moment Q (Stone, IAEA, INDC(NDS)-0833, 2021).", "Spin–orbit coupling is left out, which can move the gradients at and beside Ir. In our tests it moved some heavy elements' by next to nothing, and Bi's in Bi₂Se₃ by over half."], "caution": "Some of these results are doubtful; see the notes after them.", "values": {"sites": {"Ba": {"Vzz_1e21_V_per_m2": -12.1, "asymmetry": 0.0, "isotope": "137Ba", "quadrupole_coupling_size_MHz": 69.0, "highest_NQR_line_MHz": 34.5}, "Mg": {"Vzz_1e21_V_per_m2": 0.53, "asymmetry": 0.0, "isotope": "25Mg", "quadrupole_coupling_size_MHz": 2.54, "highest_NQR_line_MHz": 0.761}, "Ir": {"Vzz_1e21_V_per_m2": 13.3, "asymmetry": 0.0, "Vzz_axis": "along c", "isotope": "191Ir", "quadrupole_coupling_size_MHz": 262, "highest_NQR_line_MHz": 131}, "Si": {"Vzz_1e21_V_per_m2": -0.61, "asymmetry": 0.0}}}, "structure": {"origin_choice": 2, "cell": {"a": 4.122, "c": 12.938}, "sites": [["Ba", "2c", 0.25, 0.25, 0.2732], ["Mg", "2a", 0.75, 0.25, 0], ["Ir", "2b", 0.75, 0.25, 0.5], ["Si", "2c", 0.25, 0.25, 0.5928]], "relaxed_in": "r²SCAN", "starting_structure": "a calculated one from the Alexandria database"}, "ground_state": {"method": "r²SCAN", "program": "dft", "energy_above_hull_meV_per_atom": 104, "magnetic_order": "none"}, "notes_on_the_results": {"notes": ["By Löwdin's projections in the DFT code, Ir's d orbitals hold 8.11 electrons, and dxy + dx²−y² − (dxz + dyz)/2 − dz² is −0.24, with z along the axis of Vzz. These counts move charge from anions to cations, so they compare only between sites with like neighbours, and to about 0.03 electron. A positive imbalance makes Vzz more positive, but uneven p orbitals, which aren't counted, often outweigh it.", "The gradient at Ir is less sure than the known error says.", "At Ba, Mg and Si, a coarser mesh of k-points may change the gradient by up to a quarter, or by 0.04 × 10²¹ V/m² where it is small."]}, "run_times": {"this_property": ["r²SCAN single point with electric field gradients (8 atoms, 1,800 k-points): 45 s on 4 vCPUs (Intel Xeon).", "r²SCAN single point with electric field gradients on a coarser k-mesh as a check (8 atoms, 864 k-points): 29 s on 4 vCPUs (Intel Xeon).", "r²SCAN single point (8 atoms, 392 k-points): 27 s on 4 vCPUs (Intel Xeon).", "Together these used 6.7 vCPU-minutes."]}}